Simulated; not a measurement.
{"material": "amorphous SiO₂/largely crystalline HfO₂ with an oxide layer of 50% Sr and 50% Zr", "family": "dipole layers between amorphous silica and largely crystalline hafnia", "design": {"dopant": "Zr", "codopant": "Sr", "share": 50}, "added_cations_1e14_per_cm2": {"Sr": 3.63, "Zr": 3.63}, "method": "Learned potentials made this structure. NEP89 quenched the two films, and PET-MAD relaxed them, and then, with every mass set to 25 u, melted the middle of the stack at 5000 K, held it at 3200 K for 4.5 ps, cooled it to 1400 K in 9 ps and then to 100 K, and relaxed it. r²SCAN at 500 eV (PAW, Γ point, dipole correction) then relaxed it for up to 12 steps, towards 0.12 eV/Å. Atoms tagged 0 stayed where the potentials put them, and those tagged 2 moved as one body. The undoped stacks' and crystalline oxides' values were calculated beforehand in the DFT code, with the same PAW files. A threshold shift is the vacuum step of a blank, which is the same stack with a layer of HfO₂, less this stack's.", "check_against_measurements": "This method missed its check: for six elements, differences between mean shifts were 0.32 V off, where 0.25 was allowed and predicting no change gives 0.44. That supports a large change's direction, and not its size. The other quantities are unchecked. Measured with Sr alone, in other stacks: the most negative of five caps of unknown dose (Kirsch et al., Applied Physics Letters, 2008), whose shifts were 0.25 to 0.6 V in size (Sivasubramani et al., VLSI Symposium 2007). No measured shift was compared for Zr.", "limits": "There is no silicon channel, gate metal or fixed charge, and the layer was put at the interface by hand. The potentials have no explicit long-range electrostatics. PET-MAD's energies favour large dipoles more than r²SCAN's do, so it probably exaggerates differences between layers. The slab's free faces can set its gap. The melt's height is fixed by an assumed volume for each oxide, which the added thickness mostly repeats.", "note": "This is one small glass. Its step scatters from glass to glass by 0.6 to 1.2 V, depending on the layer, so only the mean of many is a prediction. A state's shares are as the DFT code divides it among the atoms, and another division would give other shares.", "zero_of_the_shifts": "The blank only adds HfO₂ to HfO₂, which should shift nothing, yet its vacuum step lies 0.26 ± 0.05 V from that of the stack with no layer, for an unknown cause. So the zero of these shifts is unsure by about that much, and those from the blank were mostly more negative than the measured ones.", "threshold_shift_of_all_cells_V": {"mean": -0.602, "standard_error": 0.078, "cells": 128, "mean_from_the_stack_with_no_layer": -0.338}, "r2SCAN": {"vacuum_step_hafnia_less_silica_eV": -1.472, "slab_gap_eV": 3.001, "highest_filled_state_shares": {"O": 0.94, "Si": 0.06, "Hf": 0.0, "Zr": 0.0, "Sr": 0.0}, "lowest_empty_state_shares": {"O": 0.36, "Si": 0.01, "Hf": 0.06, "Zr": 0.5, "Sr": 0.07}, "threshold_shift_V": 0.176, "largest_force_left_eV_per_angstrom": 0.943, "dopants": {"Sr": {"effective_coordination_number": 5.42, "oxygen_bond_angstrom": 2.544, "share_of_its_oxygens_on_Si": 0.55, "share_of_its_oxygens_on_Hf": 0.41}, "Zr": {"effective_coordination_number": 5.43, "oxygen_bond_angstrom": 2.083, "share_of_its_oxygens_on_Si": 0.5, "share_of_its_oxygens_on_Hf": 0.39}}, "Si_O_Si_bridges": 42, "oxygens_on_one_Si": 12, "O_O_bonds": 0}, "structure_from_the_learned_potentials": {"cell_angstrom": [10.5, 10.5, 29.0], "elements": "O O Si O O O O Si O O O Si O O O Si O Si Si O O O O O O O Si O Si Si O O O Si O O Si O Si O Si O O O O Si O O Si O Si O O O O Si O O Si O O Si Si O O Si Si O Si Si O O O O Hf O O O O O O O O O Hf Hf O Hf Hf O O Hf O Hf O O O Hf O Hf Hf O O O O O O Hf Hf O O O Hf Hf O O Hf O Hf O O Hf O O O Hf O O O O Hf Hf O Hf O O O Hf O O O O Hf Hf O O O Zr O Zr Sr O O O O Sr Zr Sr Sr O O O O Zr", "tags": "10001001100001100100101100100110101011111001100111110011100001001111001122121112221222121112211211212121222122111212121122221221111222112111212111111111111111111111", "positions_angstrom": [[6.275, 9.057, 9.927], [10.329, 9.98, 5.473], [3.38, 1.358, 6.176], [6.757, 5.049, 8.37], [0.897, 9.464, 9.889], [6.169, 8.656, 5.672], [4.841, 9.188, 7.855], [5.937, 2.72, 14.85], [6.795, 3.135, 13.489], [3.032, 5.545, 5.247], [8.821, 7.913, 5.549], [7.364, 7.682, 6.216], [7.902, 3.769, 6.401], [7.97, 7.118, 10.22], [3.55, 9.404, 10.175], [0.332, 0.782, 6.291], [10.494, 8.426, 7.581], [5.054, 1.989, 8.397], [10.331, 9.633, 8.67], [9.469, 2.91, 8.397], [9.145, 4.75, 10.332], [4.723, 3.605, 8.997], [2.798, 5.873, 11.828], [6.294, 1.972, 7.496], [10.488, 4.592, 6.692], [1.016, 7.548, 5.282], [10.106, 3.618, 9.737], [3.54, 8.05, 5.91], [9.413, 3.357, 6.836], [4.407, 6.083, 11.883], [1.959, 2.781, 13.088], [0.295, 0.471, 7.894], [0.208, 2.72, 11.011], [10.304, 8.426, 5.951], [4.535, 7.348, 12.87], [1.853, 0.997, 5.855], [9.858, 6.727, 13.662], [2.406, 3.591, 15.802], [2.138, 9.825, 10.869], [6.459, 1.276, 15.284], [0.966, 1.76, 12.186], [9.912, 2.078, 5.969], [6.963, 6.157, 5.912], [6.526, 3.697, 10.792], [0.956, 4.456, 9.196], [3.625, 4.202, 6.014], [1.872, 6.428, 7.413], [2.007, 9.12, 12.304], [7.627, 8.412, 9.306], [5.076, 0.893, 9.643], [5.842, 4.599, 9.601], [0.144, 0.822, 13.186], [3.558, 1.579, 7.783], [3.666, 2.724, 5.324], [7.566, 5.45, 12.283], [4.924, 9.788, 9.374], [6.16, 3.855, 16.003], [4.324, 0.111, 5.709], [2.386, 6.914, 5.929], [5.187, 4.408, 6.381], [7.48, 7.823, 7.815], [8.619, 6.026, 11.182], [4.714, 9.126, 6.253], [2.556, 3.998, 7.237], [0.416, 7.94, 13.941], [2.688, 2.531, 14.609], [6.534, 4.217, 12.338], [2.038, 0.97, 11.204], [6.7, 4.818, 6.758], [1.29, 4.928, 7.649], [9.767, 6.744, 12.031], [8.834, 9.52, 9.298], [6.416, 5.705, 23.688], [1.166, 8.459, 21.928], [2.902, 3.306, 18.375], [1.158, 5.731, 21.736], [6.501, 7.639, 16.387], [1.141, 2.216, 18.109], [9.856, 1.863, 19.804], [4.67, 8.46, 21.916], [4.669, 0.485, 21.731], [6.416, 0.454, 23.684], [8.333, 7.717, 18.116], [2.914, 5.706, 23.682], [9.919, 9.578, 22.225], [8.164, 1.742, 23.32], [2.913, 4.551, 20.052], [8.165, 6.99, 23.318], [1.105, 0.761, 19.602], [2.934, 1.868, 19.821], [2.246, 1.039, 15.048], [4.666, 1.743, 23.314], [4.665, 3.209, 21.925], [4.696, 0.793, 19.593], [6.372, 4.584, 20.011], [9.916, 8.143, 23.753], [6.465, 7.152, 19.748], [8.106, 0.754, 19.526], [6.414, 8.146, 23.74], [4.712, 5.999, 19.645], [4.666, 6.995, 23.309], [2.981, 7.13, 20.075], [6.414, 2.896, 23.749], [6.384, 1.928, 19.738], [1.162, 3.206, 21.925], [9.913, 5.701, 23.688], [8.172, 8.455, 21.927], [10.318, 8.559, 17.969], [9.911, 4.325, 22.218], [9.913, 2.894, 23.745], [7.927, 5.071, 17.946], [9.876, 4.646, 19.991], [8.277, 6.168, 19.655], [2.912, 4.327, 22.218], [9.889, 9.84, 19.757], [2.919, 8.145, 23.739], [3.028, 8.606, 18.641], [9.919, 0.453, 23.697], [9.964, 3.385, 18.348], [9.97, 3.707, 16.34], [2.913, 2.895, 23.745], [2.919, 9.578, 22.214], [8.172, 0.48, 21.74], [4.667, 5.73, 21.732], [10.08, 7.16, 19.71], [1.164, 1.742, 23.317], [2.92, 0.454, 23.682], [4.566, 4.716, 18.065], [4.636, 9.915, 18.032], [6.393, 9.86, 20.062], [6.333, 3.432, 18.261], [6.416, 4.327, 22.219], [8.162, 3.202, 21.925], [1.163, 6.992, 23.317], [1.513, 7.422, 18.053], [10.269, 9.708, 16.094], [8.163, 5.73, 21.736], [1.258, 6.042, 19.642], [5.034, 4.773, 12.682], [2.999, 9.885, 20.163], [1.161, 0.484, 21.736], [1.454, 9.914, 18.133], [6.422, 9.578, 22.214], [6.425, 8.625, 18.26], [4.568, 7.39, 18.081], [7.713, 10.229, 17.844], [5.051, 5.844, 10.364], [8.155, 6.501, 16.372], [0.059, 5.338, 14.081], [0.874, 5.138, 15.898], [4.441, 0.02, 15.663], [4.333, 2.49, 14.426], [2.5, 6.188, 15.03], [8.152, 2.395, 18.017], [8.451, 6.879, 14.426], [2.85, 3.653, 10.672], [1.021, 9.877, 14.55], [8.722, 1.181, 15.947], [4.678, 5.971, 15.933], [10.129, 6.752, 16.605], [1.276, 4.758, 18.046], [4.619, 2.185, 17.926], [2.764, 8.91, 14.867], [2.503, 7.396, 13.449]]}, "structure_after_r2SCAN": {"cell_angstrom": [10.5, 10.5, 29.0], "elements": "O O Si O O O O Si O O O Si O O O Si O Si Si O O O O O O O Si O Si Si O O O Si O O Si O Si O Si O O O O Si O O Si O Si O O O O Si O O Si O O Si Si O O Si Si O Si Si O O O O Hf O O O O O O O O O Hf Hf O Hf Hf O O Hf O Hf O O O Hf O Hf Hf O O O O O O Hf Hf O O O Hf Hf O O Hf O Hf O O Hf O O O Hf O O O O Hf Hf O Hf O O O Hf O O O O Hf Hf O O O Zr O Zr Sr O O O O Sr Zr Sr Sr O O O O Zr", "tags": "10001001100001100100101100100110101011111001100111110011100001001111001122121112221222121112211211212121222122111212121122221221111222112111212111111111111111111111", "positions_angstrom": [[6.266, 9.126, 9.923], [10.329, 9.98, 5.473], [3.38, 1.358, 6.176], [6.757, 5.049, 8.37], [0.872, 9.443, 9.915], [6.169, 8.656, 5.672], [4.841, 9.188, 7.855], [5.935, 2.459, 14.315], [7.009, 2.952, 13.146], [3.032, 5.545, 5.247], [8.821, 7.913, 5.549], [7.364, 7.682, 6.216], [7.902, 3.769, 6.401], [7.833, 7.154, 10.218], [3.521, 9.473, 10.082], [0.332, 0.782, 6.291], [10.494, 8.426, 7.581], [5.061, 2.01, 8.38], [10.331, 9.633, 8.67], [9.469, 2.91, 8.397], [9.166, 4.897, 9.945], [4.723, 3.605, 8.997], [3.018, 5.685, 11.861], [6.279, 1.977, 7.458], [10.488, 4.592, 6.692], [1.016, 7.548, 5.282], [10.116, 3.657, 9.673], [3.54, 8.05, 5.91], [9.413, 3.357, 6.836], [4.576, 6.145, 11.886], [1.889, 2.811, 12.929], [0.295, 0.471, 7.894], [0.068, 2.776, 10.987], [10.304, 8.426, 5.951], [4.488, 7.48, 12.799], [1.853, 0.997, 5.855], [9.976, 6.948, 13.15], [2.614, 3.423, 15.427], [2.144, 9.881, 10.836], [6.321, 0.95, 14.621], [0.874, 1.785, 12.089], [9.912, 2.078, 5.969], [6.963, 6.157, 5.912], [6.552, 3.758, 10.717], [1.019, 4.416, 9.187], [3.625, 4.202, 6.014], [1.872, 6.428, 7.413], [2.242, 9.262, 12.308], [7.593, 8.45, 9.289], [5.082, 0.939, 9.639], [5.821, 4.633, 9.569], [0.11, 0.84, 13.114], [3.558, 1.579, 7.783], [3.666, 2.724, 5.324], [8.036, 5.289, 12.138], [4.918, 9.837, 9.346], [6.188, 3.537, 15.492], [4.324, 0.111, 5.709], [2.386, 6.914, 5.929], [5.187, 4.408, 6.381], [7.48, 7.823, 7.815], [8.729, 6.084, 10.924], [4.714, 9.126, 6.253], [2.556, 3.998, 7.237], [0.446, 8.161, 13.539], [2.896, 2.396, 14.224], [6.82, 4.256, 12.228], [1.946, 1.034, 11.068], [6.7, 4.818, 6.758], [1.29, 4.928, 7.649], [9.959, 6.919, 11.513], [8.824, 9.53, 9.284], [6.462, 5.626, 22.97], [1.212, 8.38, 21.209], [2.983, 3.221, 17.712], [1.204, 5.652, 21.018], [6.508, 7.756, 15.619], [1.219, 2.131, 17.44], [9.933, 1.75, 19.117], [4.716, 8.381, 21.197], [4.714, 0.406, 21.012], [6.462, 0.375, 22.965], [8.34, 7.649, 17.43], [2.96, 5.627, 22.963], [9.965, 9.499, 21.506], [8.21, 1.662, 22.602], [2.935, 4.516, 19.351], [8.211, 6.911, 22.599], [1.224, 0.689, 18.904], [2.986, 1.788, 19.167], [2.658, 0.857, 14.575], [4.712, 1.664, 22.596], [4.711, 3.13, 21.207], [4.736, 0.692, 18.863], [6.479, 4.547, 19.332], [9.962, 8.064, 23.034], [6.48, 7.109, 19.062], [8.139, 0.719, 18.855], [6.46, 8.067, 23.021], [4.725, 5.962, 18.944], [4.712, 6.916, 22.591], [3.014, 7.092, 19.284], [6.46, 2.816, 23.03], [6.443, 1.843, 19.102], [1.208, 3.127, 21.206], [9.959, 5.622, 22.97], [8.218, 8.376, 21.209], [10.268, 8.573, 17.476], [9.957, 4.246, 21.499], [9.958, 2.814, 23.027], [7.816, 5.057, 17.156], [9.85, 4.532, 19.264], [8.242, 6.044, 18.951], [2.958, 4.248, 21.499], [9.98, 9.74, 19.15], [2.965, 8.066, 23.02], [3.052, 8.547, 17.776], [9.965, 0.374, 22.978], [10.037, 3.235, 17.685], [10.071, 3.478, 15.617], [2.959, 2.816, 23.026], [2.965, 9.499, 21.495], [8.217, 0.4, 21.021], [4.713, 5.651, 21.014], [10.038, 7.054, 19.084], [1.21, 1.663, 22.598], [2.966, 0.375, 22.963], [4.636, 4.633, 17.429], [4.722, 9.845, 17.26], [6.426, 9.79, 19.36], [6.38, 3.329, 17.624], [6.462, 4.248, 21.501], [8.208, 3.123, 21.206], [1.209, 6.913, 22.598], [1.419, 7.405, 17.42], [10.141, 9.631, 15.648], [8.209, 5.651, 21.017], [1.277, 6.005, 18.951], [5.521, 5.105, 12.783], [3.052, 9.771, 19.384], [1.207, 0.404, 21.017], [1.487, 9.907, 17.37], [6.468, 9.499, 21.496], [6.432, 8.604, 17.601], [4.627, 7.297, 17.335], [7.804, 10.153, 17.21], [5.098, 5.892, 10.34], [8.171, 6.544, 15.727], [0.445, 5.673, 13.426], [0.895, 4.958, 15.335], [4.936, -0.989, 14.512], [4.419, 2.599, 13.673], [2.626, 6.007, 14.813], [8.21, 2.326, 17.352], [8.538, 7.084, 13.811], [2.885, 3.541, 10.635], [1.213, 9.882, 14.435], [8.686, 1.088, 15.198], [4.875, 5.726, 15.3], [10.133, 6.466, 15.932], [1.262, 4.677, 17.393], [4.682, 2.127, 17.346], [2.712, 8.622, 14.866], [2.339, 7.198, 13.303]]}, "run_times": ["melt and quench of 2 cells with the learned potential PET-MAD, 64 runs (164 atoms): 3,184 to 4,962 s each on 4 vCPUs (AMD EPYC, Intel Xeon).", "r²SCAN relaxation, 128 runs (164 atoms): 120 to 1,260 s each on 16 vCPUs (AMD EPYC, Intel Xeon).", "HSE06 single point, 4 runs (164 atoms): 461 to 1,024 s each on 16 vCPUs (AMD EPYC, Intel Xeon)."]}